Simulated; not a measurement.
{"formula": "HgCdTe2", "space_group": "P3m1", "property": "point defect", "of": {"defect": "Li on Hg's site"}, "method": {"name": "DD-RSH-CAM supercell at one k-point, with the atoms held where r²SCAN+rVV10 left them after a search in PBEsol, and corrected for its size", "program": "VASP 6.6.1, with our DFT code for the band gap and the permittivities, and pydefect 0.10.1 for the correction", "known_error": "Four deep acceptors' levels were 0.4 to 1.2 eV deeper than measured."}, "notes": ["Those differ slightly, which adds to the error of any difference between the runs, and can by itself fail a check.", "Only the nearest neighbours are listed, so longer bonds may be left out.", "A shallow level's depth isn't the hybrid's own, since the model takes its mass and permittivity from the study in r²SCAN.", "The remaining notes are on the crystal's structure and ground state.", "With spin–orbit coupling a gap in r²SCAN+rVV10 is usually too narrow, so it needn't be nearer the real one than the gap without."], "caution": "Some of these results are doubtful; see the notes after them.", "values": {"host_band_gap_eV": 0.87, "stable_charges": [0, -1], "transition_levels": [{"charges": "0/-1", "above_valence_band_eV": 0.04, "below_conduction_band_eV": 0.82, "kind": "shallow acceptor"}]}, "structure": {"cell": {"a": 4.606, "c": 7.556}, "sites": [["Hg", "1a", 0, 0, 0], ["Cd", "1b", "1/3", "2/3", 0.4985], ["Te", "1a", 0, 0, 0.3747], ["Te", "1b", "1/3", "2/3", 0.8731]], "relaxed_in": "r²SCAN+rVV10", "starting_structure": "a calculated one from the Open Quantum Materials Database"}, "ground_state": {"method": "r²SCAN+rVV10", "program": "our DFT code", "energy_above_hull_meV_per_atom": 9, "magnetic_order": "none"}, "notes_on_the_results": {"notes": ["Charges from +1 to −1 were calculated, in a supercell of 48 atoms whose images lie 11.9 Å apart. There, at one mean-value k-point, away from Γ, VASP relaxed ten defect structures with PBEsol, and then, with r²SCAN+rVV10, the best at each charge that the defect held. A relaxation stops, often at its first step in the second functional, once it is predicted to gain under 4 meV more in the first or 8 meV in the second, and that gain is counted. One that runs out of steps may have up to 50 meV left. The size correction (after Kumagai and Oba) uses a static permittivity of 14.0 to 14.4 by axis, from our DFT code's perturbation theory with r²SCAN. That functional gives this crystal a direct gap of only 0.24 eV, so the permittivity is a rough one, from a coarse k-mesh that avoids the points of high symmetry.", "VASP then ran DD-RSH-CAM on three of the defect's structures and on the perfect cell, with the atoms held. Those are the states that were stable in r²SCAN or might become so, and the hybrid hasn't tested any other charge. The valence-band top is the perfect cell's highest level, moved by r²SCAN's step from its k-point to the true top, and the gap of 0.9 eV is DD-RSH-CAM's by our DFT code. Spin–orbit coupling is left out, and may narrow that gap by up to a few tenths of an eV. DD-RSH-CAM's share of exact exchange falls from 100% at short range to 9% at long range, which is the inverse of the crystal's electronic permittivity, and is half way between at 0.4 Å.", "As the Fermi level rises through the gap, the defect's charge goes from 0 to −1. (0/−1) is shallow: no deeper state of its hole was found, and a hydrogen-like model with a calculated band mass of 0.63 free-electron masses binds it by roughly 0.042 eV. No positive state was found to be stable in the gap (though +1 misses by only 0.05 eV).", "Counting from the valence-band top, the study from r²SCAN+rVV10's energies, in HSE06's gap of 0.6 eV, has (0/−1) shallow, about 0.042 eV from the valence-band top by a hydrogen-like model.", "At a charge of −1, it has 4 Te at 2.73 Å, where Hg had 4 Te at 2.83 Å.", "In DD-RSH-CAM some of the charge is in a band at a charge of 0, so that state is left out.", "These further numbers aren't settled. A state at a charge of 0 isn't counted, since some of the charge is in a band. If it is counted, then by DD-RSH-CAM's own states, at +1, 0 and −1, (0/−1) lies 0.04 eV above the valence-band top. The energy of so spread a hole depends on the cell. At its one k-point, the perfect crystal's highest filled level lies 0.23 eV below the valence-band top, and the hole gains up to 0.15 eV by exchange with itself.", "Another form of this crystal is 5 meV per atom lower, so this one may be unstable to a distortion that this supercell can't hold.", "The remaining notes are on the crystal's structure and ground state.", "In r²SCAN+rVV10, a gap as narrow as this crystal's is often half the real one, or less."]}, "run_times": {"this_property": ["Our DFT code, r²SCAN DFPT permittivity and Born charges with their ground state (4 atoms, 320 k-points, 1,183-point k-mesh for the density and further k-points of its own for the field's response): 22 s on 16 vCPUs (AMD EPYC).", "Our DFT code, RPA@r²SCAN dielectric matrix at one q-point with its ground state (4 atoms, 4 k-points, 1,246 empty bands, 150 eV screening cutoff): 8 s on 16 vCPUs (AMD EPYC).", "Our DFT code, DD-RSH-CAM single point (4 atoms, 144 k-points): 42 s on 16 vCPUs (AMD EPYC).", "Our DFT code, DD-RSH-CAM's screened stand-in single point with band energies (4 atoms, 144 k-points, bands at 4 k-points): 67 s on 16 vCPUs (AMD EPYC).", "Our DFT code, r²SCAN single point, 2 runs (4 atoms): 4 s (75 k-points) and 8 s (320 k-points) on 4 vCPUs (AMD EPYC).", "Our DFT code, r²SCAN single point with band energies, 4 runs (4 atoms, 196 k-points): from 7 s (bands at 7 k-points) to 11 s (bands at 117 k-points) on 4 vCPUs (AMD EPYC), summing to 35 s.", "Our DFT code, HSE06 single point (4 atoms, 144 k-points): 26 s on 16 vCPUs (AMD EPYC).", "Our DFT code, HSE06 single point with band energies (4 atoms, 144 k-points, bands at 4 k-points): 45 s on 16 vCPUs (AMD EPYC).", "Our DFT code, r²SCAN DFPT permittivity and Born charges with their ground state (4 atoms, 75 k-points): 2.5 min on 4 vCPUs (AMD EPYC).", "Our DFT code, r²SCAN DFPT Γ-point phonons with their ground state (4 atoms, 75 k-points): 6.7 min on 4 vCPUs (AMD EPYC).", "pydefect, finite-size charge corrections, 11 runs: 2 to 4 s each on 4 vCPUs, summing to 30 s.", "Its runs, timed or not, include those on the perfect crystal, and the semilocal search for the defect's structures."]}}